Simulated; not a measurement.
{"formula": "La3Mg3Al8", "space_group": "Immm", "property": "orbital make-up of the electronic states", "method": {"name": "r²SCAN, with Löwdin's projections of the states", "program": "our DFT code", "known_error": "In our tests on 61 crystals, our DFT code and VASP agreed within 0.05 eV on a centre and 1 point on a share nine times in ten, but another choice of orbitals often changes a share by 10 to 60% of itself, and typically moves a centre by 0.1 eV, or by 0.3 for an early metal's d and 0.7 for a metal's p."}, "notes": ["Our DFT code projects the states on free atoms' orbitals, made orthogonal by Löwdin's method, and our own script averages over energy, so counts and shares are approximate.", "A shell's centre is the mean energy of the middle 80% of its filled states, over all its element's atoms, and its marks are the means around their 10% and 90% points. Its count includes its share of the bonds, so a formally empty shell has one too.", "Energies are from the Fermi level, and states are counted down to −12 eV, or −17 for La 5d and Al 3p. A shell may have gaps between its marks, so its centre is a mean and needn't be a level. Weight in a distant band can pull a mark far out, and the centre too.", "Densities of states are of both spins, and are converged to about 5%, except beside narrow peaks and in dips. Those at the Fermi level are averaged over about 0.1 eV, so beside a steep edge they take in its tail.", "The rest of the states lies in shells that aren't named, such as most elements' outer s, or in no orbital, as between the atoms. Most metals' empty p shells aren't projected on, so their neighbours' counts and shares take in part of that weight.", "The d shell of La is wide enough to take in part of the neighbours' states, so its weight in the filled states and at the Fermi level can be too high.", "The f shell of La is empty in the free atom, so its count is mixed in from other states, and its weight in the filled states and at the Fermi level depends much on the projection."], "structure": {"cell": {"a": 4.503, "b": 10.101, "c": 13.848}, "sites": [["La", "2a", 0, 0, 0], ["La", "4i", 0, 0, 0.3016], ["Mg", "2d", 0.5, 0, 0.5], ["Mg", "4h", 0, 0.2074, 0.5], ["Al", "8l", 0, 0.2738, 0.1463], ["Al", "8l", 0, 0.3679, 0.3372]], "relaxed_in": "r²SCAN", "starting_structure": "a calculated one from the Alexandria database"}, "values": {"filled_shells": {"La 5d": {"electrons_per_atom": 2.5, "centre_eV": -2.01, "lower_mark_eV": -5.6, "upper_mark_eV": -0.3}, "La 4f": {"electrons_per_atom": 0.1, "centre_eV": -1.51, "lower_mark_eV": -4.0, "upper_mark_eV": -0.2}, "Al 3p": {"electrons_per_atom": 2.3, "centre_eV": -2.68, "lower_mark_eV": -6.1, "upper_mark_eV": -0.8}}, "states_at_the_fermi_level_per_eV_per_atom": 0.41, "mean_states_per_eV_per_atom_in_ranges_from_the_fermi_level": {"−1.5 to 0 eV": 0.48, "−0.3 to 0 eV": 0.49, "0 to 0.3 eV": 0.4, "0 to 1.5 eV": 0.56}, "shares_at_the_fermi_level_percent": {"La 5d": 43, "Al 3p": 36, "La 4f": 4, "the rest": 18}, "states_at_the_fermi_level_per_eV_per_atom_of_its_element": {"La 5d": 0.82, "La 4f": 0.077, "Al 3p": 0.26}}, "ground_state": {"method": "r²SCAN", "program": "our DFT code", "energy_above_hull_meV_per_atom": 13, "magnetic_order": "none"}, "notes_on_the_results": {"notes": ["Within 1.5 eV of the Fermi level the density of states, per eV and atom and averaged over about 0.1 eV, is highest (0.84) at +1.30 eV. Within 1.5 eV of the Fermi level it is lowest (0.28) at −0.50 eV."]}, "run_times": {"this_property": ["Our DFT code, r²SCAN single point with density of states (14 atoms, 9×9×9 k-mesh, 16×16×16 k-mesh for the density of states): 83 s on 16 vCPUs (AMD EPYC)."]}}